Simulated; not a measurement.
{"material": "amorphous Ag₁₄Te₈₆", "nominal_atomic_percent": {"Ag": 14.0, "Te": 86.0}, "how_its_cells_were_made": "The learned potential PET-MAD-S 1.6 cooled 6 melts of about 100 atoms (starting temperature 800 to 900 K) at 6.5 to 7.1 K/ps, under 1 GPa and with its pressure corrected to DFT's, to 45% of their starting temperature, and then to 300 K in a few ps. VASP, in r²SCAN+rVV10 without spin, then relaxed each glass's atoms and volume at 0 K. The melts were cooled under a load, which was chosen to bring six trial glasses near their measured densities. So fast a quench leaves more disorder than a real glass has, and the composition may really crystallise or unmix.", "cell": "Number 2 of 6. One cell's values scatter about the glass's.", "atoms_in_the_cell": {"Ag": 14, "Te": 86}, "structure": {"method": "A learned potential's quench, last relaxed in r²SCAN+rVV10 by our DFT code.", "cubic_cell_side_angstrom": 14.784, "positions_angstrom": {"Ag": [[9.32, 6.48, 11.82], [0.37, 14.15, 8.91], [3.12, 11.95, 11.59], [3.19, 6.62, 9.58], [1.93, 6.32, 12.37], [1.48, 13.19, 3.01], [12.21, 8.76, 4.92], [3.36, 2.38, 13.12], [0.38, 3.6, 4.22], [12.69, 13.57, 7.59], [11.15, 11.53, 1.09], [9.02, 3.44, 7.03], [4.59, 4.04, 3.11], [11.0, 14.09, 12.24]], "Te": [[13.88, 12.88, 0.17], [1.96, 13.36, 0.23], [14.11, 5.54, 9.22], [9.37, 2.86, 9.95], [13.77, 12.24, 10.42], [7.28, 3.54, 3.82], [8.75, 9.01, 2.9], [0.74, 10.69, 12.15], [12.67, 0.38, 1.53], [11.4, 12.88, 3.61], [2.35, 14.57, 10.92], [4.16, 0.88, 9.1], [11.11, 0.44, 9.62], [3.8, 5.83, 5.14], [0.8, 6.89, 0.1], [1.83, 1.71, 0.59], [8.04, 5.75, 5.5], [0.41, 8.03, 10.7], [3.63, 11.73, 3.99], [5.19, 13.63, 14.59], [11.5, 7.27, 8.64], [11.14, 8.72, 11.07], [6.24, 2.96, 7.31], [8.29, 11.42, 12.46], [0.16, 0.67, 4.21], [4.71, 5.91, 12.08], [7.86, 14.43, 8.42], [7.29, 2.06, 12.48], [11.09, 11.35, 13.02], [13.83, 14.55, 12.39], [11.01, 11.41, 7.96], [11.39, 4.63, 6.29], [4.44, 9.09, 9.19], [11.37, 6.94, 0.46], [8.39, 8.55, 7.13], [14.01, 11.44, 3.79], [5.47, 8.94, 6.39], [5.6, 1.87, 14.78], [3.96, 13.25, 6.89], [13.16, 9.5, 7.54], [6.8, 7.93, 10.95], [12.28, 0.57, 5.51], [13.19, 7.48, 12.74], [13.82, 2.16, 14.35], [10.95, 3.5, 14.27], [5.14, 10.18, 12.65], [1.55, 0.6, 6.7], [7.11, 10.83, 1.22], [4.92, 3.05, 10.89], [8.42, 10.14, 9.88], [1.27, 9.69, 0.22], [3.8, 1.33, 3.14], [6.58, 12.16, 7.59], [2.52, 11.1, 8.55], [9.31, 0.7, 6.2], [8.78, 7.43, 14.35], [9.61, 1.02, 13.96], [14.74, 11.96, 6.47], [1.87, 4.14, 9.23], [13.3, 2.85, 7.03], [5.52, 13.36, 11.92], [8.09, 5.08, 1.51], [13.57, 1.62, 10.11], [8.84, 13.02, 0.68], [7.88, 5.79, 9.44], [9.72, 10.57, 5.54], [4.92, 7.84, 14.26], [1.18, 3.64, 11.99], [11.13, 2.93, 2.52], [2.42, 3.51, 6.08], [5.56, 0.39, 5.09], [12.27, 9.17, 2.09], [5.51, 4.86, 0.55], [8.85, 14.51, 3.12], [10.23, 6.59, 4.05], [2.03, 4.39, 1.89], [5.37, 5.56, 7.56], [3.7, 9.67, 1.8], [6.25, 12.91, 3.43], [14.31, 6.44, 4.92], [0.82, 7.46, 7.3], [2.31, 9.42, 5.77], [13.34, 4.57, 2.34], [6.22, 8.05, 3.6], [1.66, 7.81, 3.47], [11.18, 4.37, 11.41]]}}, "density": {"method": "The volume that VASP's r²SCAN+rVV10 gave after the learned potential's quench.", "known_error": "It was about 4% under the measured density in 32 chalcogenide glasses and films.", "g_per_cm3": 6.42}, "thermal_conductivity": {"method": "Calculated by the harmonic theory of Allen and Feldman, in r²SCAN+rVV10 without spin, by our plane-wave PAW DFT code. That relaxed the cell's atoms again at its volume, to 0.003 eV/Å, and found its force constants by perturbation theory, at 420 eV and Γ. They were interpolated to 4×4×4 wavevectors. The long-ranged forces of the Born charges are left out in this cell, where the filled and empty levels at that k-point, which may be a defect's, lie within 0.5 eV, and the levels there are smeared by 0.05 eV. A mode's diffusivity sums its couplings to the others by the heat flux, and we gave that sum's delta function a Gaussian's standard deviation of 0.27 meV, which is four spacings of the lower half of the modes. The modes have Bose–Einstein statistics, and the structure is frozen at every temperature. Anharmonicity, the long free paths of sound waves, any electrons' heat and a film's interfaces are left out.", "known_error": "It usually reads low, and it failed its check on changes. For about 35 chalcogenide glasses and films at room temperature, it gave a median of about 0.75 of the measured value, and 0.6 to 1.15 for eight in ten. Most bulk selenides read about 0.7, as did Ge₂Sb₂Te₅, the best-measured film, while one laboratory's films and two Te-rich glasses mostly read high. It followed the changes among bulk Ge–Ga–Se glasses, but among like tellurides it did worse than assuming none. Other temperatures are unchecked, and many such glasses soften or crystallise below 600 K.", "at_300_k_w_per_m_k": 0.185, "along_x_y_and_z_at_300_k_w_per_m_k": [0.184, 0.18, 0.19], "by_temperature_w_per_m_k": {"100 K": 0.173, "150 K": 0.18, "200 K": 0.183, "250 K": 0.184, "300 K": 0.185, "400 K": 0.185, "500 K": 0.186, "600 K": 0.186}}, "run_times": ["r²SCAN+rVV10 relaxation, perturbation theory and Allen–Feldman sums in our DFT code (100 atoms): 4,659 s on 16 vCPUs (AMD EPYC)."]}